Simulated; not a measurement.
{"material": "amorphous SiO₂/largely crystalline HfO₂ with an oxide layer of 50% Mg and 50% Zr", "family": "dipole layers between amorphous silica and largely crystalline hafnia", "design": {"dopant": "Zr", "codopant": "Mg", "share": 50}, "added_cations_1e14_per_cm2": {"Mg": 3.63, "Zr": 3.63}, "method": "Learned potentials made this structure. NEP89 quenched the two films, and PET-MAD relaxed them, and then, with every mass set to 25 u, melted the middle of the stack at 5000 K, held it at 3200 K for 4.5 ps, cooled it to 1400 K in 9 ps and then to 100 K, and relaxed it. r²SCAN at 500 eV (PAW, Γ point, dipole correction) then relaxed it for up to 12 steps, towards 0.12 eV/Å. Atoms tagged 0 stayed where the potentials put them, and those tagged 2 moved as one body. The undoped stacks' and crystalline oxides' values were calculated beforehand in the DFT code, with the same PAW files. A threshold shift is the vacuum step of a blank, which is the same stack with a layer of HfO₂, less this stack's.", "check_against_measurements": "This method missed its check: for six elements, differences between mean shifts were 0.32 V off, where 0.25 was allowed and predicting no change gives 0.44. That supports a large change's direction, and not its size. The other quantities are unchecked. No measured shift was compared for Zr.", "limits": "There is no silicon channel, gate metal or fixed charge, and the layer was put at the interface by hand. The potentials have no explicit long-range electrostatics. PET-MAD's energies favour large dipoles more than r²SCAN's do, so it probably exaggerates differences between layers. The slab's free faces can set its gap. The melt's height is fixed by an assumed volume for each oxide, which the added thickness mostly repeats.", "note": "This is one small glass. Its step scatters from glass to glass by 0.6 to 1.2 V, depending on the layer, so only the mean of many is a prediction. A state's shares are as the DFT code divides it among the atoms, and another division would give other shares.", "zero_of_the_shifts": "The blank only adds HfO₂ to HfO₂, which should shift nothing, yet its vacuum step lies 0.26 ± 0.05 V from that of the stack with no layer, for an unknown cause. So the zero of these shifts is unsure by about that much, and those from the blank were mostly more negative than the measured ones. This layer's mean shift is negative from the blank and positive from the stack with no layer, so the calculation doesn't show which way it moves a threshold.", "threshold_shift_of_all_cells_V": {"mean": -0.186, "standard_error": 0.068, "cells": 127, "mean_from_the_stack_with_no_layer": 0.075}, "r2SCAN": {"vacuum_step_hafnia_less_silica_eV": -1.174, "slab_gap_eV": 4.478, "highest_filled_state_shares": {"O": 0.94, "Si": 0.0, "Hf": 0.04, "Zr": 0.01, "Mg": 0.0}, "lowest_empty_state_shares": {"O": 0.39, "Si": 0.0, "Hf": 0.61, "Zr": 0.0, "Mg": 0.0}, "threshold_shift_V": -0.825, "largest_force_left_eV_per_angstrom": 0.096, "dopants": {"Mg": {"effective_coordination_number": 4.18, "oxygen_bond_angstrom": 2.024, "share_of_its_oxygens_on_Si": 0.39, "share_of_its_oxygens_on_Hf": 0.78}, "Zr": {"effective_coordination_number": 5.26, "oxygen_bond_angstrom": 2.091, "share_of_its_oxygens_on_Si": 0.38, "share_of_its_oxygens_on_Hf": 0.62}}, "Si_O_Si_bridges": 42, "oxygens_on_one_Si": 13, "O_O_bonds": 0}, "HSE06_on_that_structure": {"vacuum_step_hafnia_less_silica_eV": -1.264, "slab_gap_eV": 5.531}, "structure_from_the_learned_potentials": {"cell_angstrom": [10.5, 10.5, 28.0], "elements": "O O O O Si O O Si O O O Si O O Si O O Si O O O O O O O O O O Si O Si O Si O O Si O Si O O O O Si O Si O O Si O O Si Si Si O O Si O O O O O Si Si O Si Si O Si Si Si O O O O O O O O O O O Hf Hf O Hf Hf O O O O O O O O O O O O O Hf O Hf O Hf O O O Hf O O O O Hf O O O O O Hf O Hf O Hf Hf Hf Hf Hf Hf Hf Hf O O O Hf Hf O O Hf O O O Hf O Hf Zr O O O Mg O Zr Zr O Mg Mg O O O Zr O O O Mg O", "tags": "10111101010011110011001101001001100010001001010101010111000000010100100111211111222121211122212122222212121112221111221211211111212212222222111211111111111111111111", "positions_angstrom": [[0.778, 1.748, 9.782], [8.316, 8.392, 5.226], [4.168, 1.732, 9.84], [1.309, 7.164, 13.327], [0.625, 7.368, 14.872], [10.261, 2.87, 11.98], [6.318, 6.711, 5.048], [4.686, 5.584, 11.232], [1.421, 1.264, 5.302], [6.313, 0.707, 10.252], [6.534, 1.057, 5.727], [5.37, 5.598, 5.739], [4.154, 9.587, 9.945], [4.135, 5.501, 9.666], [9.08, 7.537, 10.634], [8.747, 1.16, 10.522], [9.181, 1.003, 5.368], [1.27, 0.757, 8.599], [8.809, 0.036, 12.719], [5.601, 4.238, 11.356], [0.269, 9.429, 5.502], [5.67, 9.144, 5.534], [8.097, 7.086, 11.87], [3.161, 7.594, 8.504], [2.613, 5.385, 7.343], [5.523, 6.991, 11.399], [7.86, 4.992, 7.904], [8.038, 2.604, 7.084], [6.663, 7.855, 12.17], [3.978, 0.631, 5.502], [2.709, 4.539, 5.958], [9.349, 6.226, 9.768], [2.818, 8.728, 9.603], [3.137, 3.019, 6.256], [5.168, 0.045, 7.8], [8.206, 8.943, 8.127], [1.583, 9.759, 9.251], [0.126, 0.5, 5.885], [1.202, 4.577, 5.366], [2.591, 0.856, 7.672], [4.696, 1.922, 17.134], [9.595, 8.329, 7.548], [6.825, 8.054, 5.809], [6.789, 9.405, 11.808], [2.78, 1.459, 6.171], [3.647, 5.473, 12.491], [8.992, 4.563, 5.564], [0.076, 3.036, 13.59], [10.44, 6.802, 5.574], [1.438, 9.775, 12.706], [10.389, 5.257, 6.047], [1.31, 8.277, 12.093], [3.793, 6.082, 8.183], [10.379, 8.155, 11.33], [9.38, 3.604, 9.63], [7.617, 0.386, 11.53], [3.939, 5.173, 5.071], [8.042, 10.459, 7.561], [7.034, 8.044, 7.438], [0.086, 0.824, 7.498], [4.993, 6.322, 7.14], [9.786, 8.22, 5.933], [7.77, 4.099, 6.554], [8.321, 8.683, 9.725], [9.235, 4.966, 8.773], [4.946, 0.376, 9.371], [6.305, 4.276, 5.896], [5.329, 0.082, 6.177], [9.89, 2.315, 10.495], [7.97, 1.132, 6.449], [10.423, 5.112, 7.681], [2.449, 7.957, 11.003], [0.668, 8.949, 15.125], [6.881, 3.79, 18.288], [5.7, 7.103, 22.898], [9.692, 7.066, 19.292], [4.158, 7.248, 15.4], [8.856, 0.28, 15.38], [4.609, 0.163, 19.183], [7.213, 10.412, 18.9], [8.463, 1.852, 21.136], [1.743, 8.849, 22.524], [4.329, 0.1, 21.425], [7.268, 1.635, 17.154], [9.576, 3.602, 21.425], [3.329, 7.25, 17.362], [5.741, 5.346, 20.942], [9.446, 5.136, 17.365], [4.67, 8.98, 17.176], [6.607, 2.946, 15.105], [8.142, 7.098, 22.95], [2.89, 0.1, 22.949], [3.214, 5.35, 21.137], [3.234, 0.572, 15.419], [0.449, 7.102, 22.896], [9.814, 3.602, 19.436], [5.7, 3.599, 22.9], [0.492, 8.848, 20.939], [2.89, 3.599, 22.952], [1.742, 5.349, 22.524], [8.141, 0.099, 22.949], [6.995, 8.848, 22.526], [1.7, 6.469, 15.736], [1.743, 1.847, 22.525], [2.125, 9.167, 17.734], [0.491, 5.35, 20.938], [2.257, 1.595, 18.109], [0.5, 8.641, 18.794], [4.416, 7.386, 19.217], [3.213, 1.851, 21.136], [8.465, 8.849, 21.135], [8.462, 5.351, 21.134], [7.996, 3.607, 16.637], [4.511, 3.394, 19.287], [1.189, 4.198, 13.837], [9.586, 8.74, 17.401], [8.141, 3.601, 22.952], [5.741, 1.842, 20.942], [5.672, 8.655, 15.326], [0.49, 1.841, 20.94], [3.419, 3.561, 17.579], [9.692, 2.03, 17.278], [6.993, 1.848, 22.526], [5.974, 8.763, 18.8], [3.393, 0.171, 17.381], [0.284, 5.325, 18.828], [0.451, 2.076, 18.784], [10.231, 10.338, 14.045], [4.328, 3.601, 21.429], [6.032, 1.854, 18.755], [2.89, 7.099, 22.95], [5.741, 8.847, 20.942], [1.57, 3.937, 18.193], [9.579, 0.1, 21.423], [6.993, 5.349, 22.527], [3.213, 8.85, 21.135], [0.45, 3.602, 22.894], [4.328, 7.102, 21.426], [5.7, 0.101, 22.898], [0.449, 0.1, 22.896], [4.113, 5.413, 17.576], [8.67, 0.196, 17.402], [6.987, 6.982, 18.678], [9.579, 7.1, 21.423], [5.243, 2.303, 11.454], [9.591, 6.9, 14.988], [1.614, 6.854, 18.491], [4.062, 1.894, 13.04], [5.734, 5.361, 18.908], [0.773, 1.567, 13.992], [8.405, 6.944, 17.255], [2.793, 5.291, 14.307], [9.192, 3.173, 14.427], [2.531, 0.726, 13.568], [7.982, 6.193, 14.247], [7.128, 8.596, 16.653], [5.808, 0.079, 14.789], [6.888, 1.595, 12.444], [4.913, 1.903, 14.992], [3.566, 3.762, 15.422], [7.417, 5.56, 15.999], [6.577, 7.59, 13.784], [7.817, 1.593, 14.217], [10.126, 0.135, 19.119]]}, "structure_after_r2SCAN": {"cell_angstrom": [10.5, 10.5, 28.0], "elements": "O O O O Si O O Si O O O Si O O Si O O Si O O O O O O O O O O Si O Si O Si O O Si O Si O O O O Si O Si O O Si O O Si Si Si O O Si O O O O O Si Si O Si Si O Si Si Si O O O O O O O O O O O Hf Hf O Hf Hf O O O O O O O O O O O O O Hf O Hf O Hf O O O Hf O O O O Hf O O O O O Hf O Hf O Hf Hf Hf Hf Hf Hf Hf Hf O O O Hf Hf O O Hf O O O Hf O Hf Zr O O O Mg O Zr Zr O Mg Mg O O O Zr O O O Mg O", "tags": "10111101010011110011001101001001100010001001010101010111000000010100100111211111222121211122212122222212121112221111221211211111212212222222111211111111111111111111", "positions_angstrom": [[0.81, 1.758, 9.781], [8.316, 8.392, 5.226], [4.19, 1.842, 9.731], [1.259, 7.174, 13.195], [0.412, 7.374, 14.658], [10.138, 2.895, 11.898], [6.318, 6.711, 5.048], [4.682, 5.631, 11.129], [1.421, 1.264, 5.302], [6.329, 0.789, 10.091], [6.534, 1.057, 5.727], [5.37, 5.598, 5.739], [4.101, 9.694, 9.957], [4.084, 5.412, 9.614], [9.027, 7.537, 10.616], [8.761, 1.144, 10.331], [9.181, 1.003, 5.368], [1.27, 0.757, 8.599], [8.782, -0.082, 12.435], [5.709, 4.379, 11.308], [0.269, 9.429, 5.502], [5.67, 9.144, 5.534], [7.972, 7.154, 11.819], [3.228, 7.62, 8.495], [2.613, 5.385, 7.343], [5.441, 7.087, 11.119], [7.86, 4.992, 7.904], [8.038, 2.604, 7.084], [6.512, 7.954, 11.968], [3.978, 0.631, 5.502], [2.709, 4.539, 5.958], [9.296, 6.203, 9.792], [2.831, 8.755, 9.572], [3.137, 3.019, 6.256], [5.168, 0.045, 7.8], [8.206, 8.943, 8.127], [1.567, 9.746, 9.216], [0.126, 0.5, 5.885], [1.202, 4.577, 5.366], [2.591, 0.856, 7.672], [4.427, 1.972, 16.806], [9.595, 8.329, 7.548], [6.825, 8.054, 5.809], [6.642, 9.491, 11.62], [2.78, 1.459, 6.171], [3.63, 5.535, 12.356], [8.992, 4.563, 5.564], [-0.026, 3.128, 13.497], [10.44, 6.802, 5.574], [1.394, 9.819, 12.527], [10.389, 5.257, 6.047], [1.28, 8.3, 11.984], [3.793, 6.082, 8.183], [10.341, 8.138, 11.264], [9.387, 3.586, 9.554], [7.595, 0.405, 11.322], [3.939, 5.173, 5.071], [8.042, 10.459, 7.561], [7.034, 8.044, 7.438], [0.086, 0.824, 7.498], [4.993, 6.322, 7.14], [9.786, 8.22, 5.933], [7.77, 4.099, 6.554], [8.29, 8.693, 9.715], [9.235, 4.966, 8.773], [4.917, 0.443, 9.328], [6.305, 4.276, 5.896], [5.329, 0.082, 6.177], [9.877, 2.308, 10.416], [7.97, 1.132, 6.449], [10.423, 5.112, 7.681], [2.446, 7.951, 10.94], [0.469, 8.959, 14.89], [6.611, 3.853, 17.914], [5.39, 7.191, 22.494], [9.367, 7.142, 18.886], [3.817, 7.251, 15.019], [8.721, 0.325, 15.077], [4.297, 0.221, 18.799], [6.898, 10.51, 18.521], [8.153, 1.939, 20.732], [1.433, 8.936, 22.121], [4.019, 0.188, 21.021], [6.989, 1.709, 16.717], [9.267, 3.689, 21.021], [2.996, 7.316, 17.046], [5.431, 5.434, 20.538], [9.17, 5.232, 16.977], [4.349, 9.008, 16.803], [6.417, 3.087, 14.706], [7.832, 7.185, 22.547], [2.58, 0.187, 22.545], [2.904, 5.438, 20.733], [3.147, 0.499, 15.043], [0.14, 7.189, 22.493], [9.512, 3.702, 19.033], [5.39, 3.687, 22.496], [0.183, 8.935, 20.536], [2.581, 3.687, 22.549], [1.432, 5.437, 22.121], [7.832, 0.186, 22.545], [6.685, 8.936, 22.122], [1.415, 6.494, 15.607], [1.433, 1.935, 22.121], [1.815, 9.266, 17.396], [0.181, 5.438, 20.534], [1.94, 1.694, 17.605], [0.184, 8.729, 18.419], [4.121, 7.466, 18.852], [2.904, 1.938, 20.732], [8.155, 8.936, 20.732], [8.152, 5.438, 20.731], [7.78, 3.721, 16.261], [4.233, 3.478, 18.898], [1.048, 4.322, 13.686], [9.269, 8.823, 17.028], [7.832, 3.688, 22.548], [5.431, 1.929, 20.539], [5.349, 8.807, 14.987], [0.18, 1.928, 20.537], [3.125, 3.61, 17.214], [9.4, 2.125, 16.936], [6.684, 1.935, 22.123], [5.671, 8.84, 18.418], [3.112, 0.228, 17.03], [0.001, 5.417, 18.44], [0.176, 2.186, 18.401], [10.146, 10.394, 13.812], [4.018, 3.688, 21.025], [5.78, 1.951, 18.37], [2.581, 7.187, 22.546], [5.432, 8.935, 20.538], [1.29, 4.018, 17.859], [9.269, 0.188, 21.02], [6.684, 5.437, 22.123], [2.904, 8.937, 20.731], [0.14, 3.689, 22.49], [4.019, 7.189, 21.022], [5.391, 0.188, 22.494], [0.14, 0.187, 22.493], [3.776, 5.489, 17.216], [8.396, 0.289, 17.065], [6.673, 7.052, 18.296], [9.269, 7.188, 21.019], [5.305, 2.435, 11.298], [9.372, 6.94, 14.662], [1.328, 6.972, 18.237], [4.012, 1.978, 12.76], [5.442, 5.418, 18.512], [0.68, 1.645, 13.848], [8.099, 7.033, 16.89], [2.717, 5.457, 14.137], [9.064, 3.235, 14.308], [2.43, 0.848, 13.244], [7.762, 6.278, 13.88], [6.795, 8.681, 16.3], [5.73, 0.19, 14.468], [6.941, 1.657, 12.233], [4.769, 1.996, 14.725], [3.408, 3.789, 15.125], [7.149, 5.651, 15.621], [6.294, 7.67, 13.554], [7.662, 1.645, 14.045], [9.827, 0.225, 18.738]]}, "run_times": ["melt and quench of 2 cells with the learned potential PET-MAD, 64 runs (164 atoms): 2,145 to 4,724 s each on 4 vCPUs (AMD EPYC, Intel Xeon).", "r²SCAN relaxation, 127 runs (164 atoms): 98 to 1,416 s each on 16 vCPUs (AMD EPYC, Intel Xeon).", "HSE06 single point, 4 runs (164 atoms): 370 to 740 s each on 16 vCPUs (AMD EPYC, Intel Xeon)."]}